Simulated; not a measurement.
{"formula": "Hf8C3N3S2", "space_group": "P-3m1", "property": "relaxed structure and formation energy", "method": {"name": "r²SCAN", "program": "dft", "known_error": "On compounds other than oxides and halides in our tests, it missed measured formation enthalpies by 0.06 eV per atom and volumes by 1.6% on average. Its competing phases and elements may have used any of our builds. Put on one zero, their energies agreed within 0.13 meV per atom in nine of ten, but about one magnetic run in fifty ended in another state."}, "notes": ["A learned potential took the relaxation's first steps, and DFT finished it. No distortion of lower symmetry was looked for, except any that an order of spins or orbitals brings, so the crystal may be unstable against one.", "The values with spin–orbit coupling rest on a further run, with no atom moved. All the others leave it out.", "The hull is built from a list of measured and predicted phases of these elements, in the same method. Most of those were relaxed by a learned potential and then loosely by DFT, which in a few left the potential's cell as it was.", "In our tests the cohesive energies of 22 transition metals missed by 0.4 eV per atom on average, and a compound carries its elements' errors in proportion.", "The states at the Fermi level are averaged over about 0.1 eV.", "A label such as Hf1 counts that element's sites, in the structure's order.", "Our list of phases has no other structure of this formula, so none was compared."], "structure": {"cell": {"a": 3.3, "c": 22.538}, "sites": [["Hf", "2c", 0, 0, 0.1713], ["Hf", "2c", 0, 0, 0.3335], ["Hf", "2d", "1/3", "2/3", 0.0572], ["Hf", "2d", "1/3", "2/3", 0.4409], ["C", "1a", 0, 0, 0], ["C", "2d", "1/3", "2/3", 0.8795], ["N", "1b", 0, 0, 0.5], ["N", "2d", "1/3", "2/3", 0.6112], ["S", "2d", "1/3", "2/3", 0.2539]], "relaxed_in": "r²SCAN", "before_relaxation": {"source": "a calculated one from the Open Quantum Materials Database", "space_group": "P-3m1", "cell": {"a": 3.297, "c": 22.582}, "sites": [["Hf", "2c", 0, 0, 0.1714], ["Hf", "2c", 0, 0, 0.3329], ["Hf", "2d", "1/3", "2/3", 0.0574], ["Hf", "2d", "1/3", "2/3", 0.4411], ["C", "1a", 0, 0, 0], ["C", "2d", "1/3", "2/3", 0.8802], ["N", "1b", 0, 0, 0.5], ["N", "2d", "1/3", "2/3", 0.6117], ["S", "2d", "1/3", "2/3", 0.2534]]}}, "values": {"formation_energy_eV_per_atom": -1.516, "energy_above_hull_meV_per_atom": 100, "cohesive_energy_eV_per_atom": 7.39, "band_gap_eV": 0.0, "states_at_fermi_level_per_eV_per_atom": 0.26, "unenhanced_sommerfeld_coefficient_mJ_per_K2_per_mol_of_atoms": 0.62, "density_g_per_cm3": 12.27, "volume_Å3_per_atom": 13.29, "magnetic_order": "none", "formation_energy_with_spin_orbit_eV_per_atom": -1.512, "band_gap_with_spin_orbit_eV": 0.0, "states_at_fermi_level_with_spin_orbit_per_eV_per_atom": 0.26, "dimensions_of_bonding": 3, "is_polar": false, "nearest_neighbours_Å": {"Hf–C": 2.22, "Hf–N": 2.24, "Hf–S": 2.62}, "neighbours": {"Hf1": "3 C at 2.22 Å, 3 S at 2.66 Å and 10 Hf (3 at 3.20, 6 at 3.30 and 1 at 3.65 Å) [HfC₃S₃ octahedron, angles 77 to 96°]", "Hf2": "3 N at 2.28 Å, 3 S at 2.62 Å and 10 Hf (3 at 3.08, 6 at 3.30 and 1 at 3.65 Å) [HfN₃S₃ octahedron, angles 78 to 94°]", "Hf3": "6 C (3 at 2.30 and 3 at 2.38 Å) and 12 Hf (3 at 3.20, 3 at 3.21 and 6 at 3.30 Å) [HfC₆ octahedron]", "Hf4": "6 N (3 at 2.24 and 3 at 2.33 Å) and 12 Hf (3 at 3.08, 3 at 3.28 and 6 at 3.30 Å) [HfN₆ octahedron, angles 87 to 95°]", "C1 and C2": "6 Hf at 2.22 to 2.38 Å", "N1": "6 Hf at 2.33 Å", "N2": "6 Hf (3 at 2.24 and 3 at 2.28 Å)", "S": "6 Hf (3 at 2.62 and 3 at 2.66 Å)"}, "lowest_mixture_of_other_formulas": [{"formula": "Hf2CS", "space_group": "P6_3/mmc", "share_of_atoms": 0.5, "formation_energy_eV_per_atom": -1.489, "structure_is_from": "the Materials Project"}, {"formula": "HfN", "space_group": "P6_3/mmc", "share_of_atoms": 0.25, "formation_energy_eV_per_atom": -1.918, "structure_is_from": "OQMD"}, {"formula": "Hf2CN", "space_group": "I4_1/amd", "share_of_atoms": 0.25, "formation_energy_eV_per_atom": -1.568, "structure_is_from": "our own calculations"}], "energy_above_that_mixture_meV_per_atom": 100}, "notes_on_the_results": {"notes": ["Through its 0 to 6 C, 0 to 6 N and 0 to 3 S, each Hf shares a face with 0 to 1 Hf, edges with 9 to 12 Hf, and corners with 6 to 9 Hf (Hf–C/S/N–Hf 138 to 180°).", "The formation energy is relative to hcp Hf, graphite, N₂ molecules and orthorhombic S₈.", "The HfN in the mixture lies 39 meV per atom below a measured form, which is in space group Fm-3m (COD 1539063).", "No lower state came from starting with parallel spins."]}, "run_times": {"relaxation_and_ground_state": ["The learned potential PET-MAD, first guess at the structure, which DFT may not use (16 atoms): 9 s on 4 vCPUs (Intel Xeon).", "r²SCAN single point, 2 runs (16 atoms): 16 s (225 k-points, light settings) and 21 s (49 k-points, spin-polarised) on 4 vCPUs (Intel Xeon).", "r²SCAN single point, 3 runs (16 atoms): from 9 s (225 k-points, spin-polarised, light settings) to 18 s (450 k-points) on 16 vCPUs (Intel Xeon), summing to 38 s.", "r²SCAN relaxation, 2 runs (16 atoms, 5 steps): 13 s (225 k-points) and 21 s (450 k-points) on 16 vCPUs (Intel Xeon).", "r²SCAN single point with band energies (16 atoms, 288 k-points, bands at 131 k-points): 27 s on 16 vCPUs (Intel Xeon).", "r²SCAN single point with density of states (16 atoms, 144 k-points, 1,152-point k-mesh for the density of states): 24 s on 16 vCPUs (Intel Xeon).", "r²SCAN+SOC single point with density of states (16 atoms, 144 k-points, 1,152-point k-mesh for the density of states): 76 s on 16 vCPUs (Intel Xeon).", "Together these used 56 vCPU-minutes."]}}